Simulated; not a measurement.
{"formula": "BaCdAs2O7", "space_group": "P-1", "property": "electric field gradients and quadrupole couplings", "method": {"name": "r²SCAN", "program": "dft", "known_error": "In our tests on 74 crystals, 83 quadrupole couplings of various elements lay typically 10% from the measured ones, and within 25% four times in five, though small ones can be far off."}, "notes": ["The gradients are for atoms at rest. Vzz is the tensor's principal value of largest size. A coupling is the size of eQVzz/h, for the isotope's tabulated quadrupole moment Q (Stone, IAEA, INDC(NDS)-0833, 2021). A site's number counts its element's sites in the structure's order.", "The remaining notes are on the crystal's structure and ground state.", "The gap in r²SCAN is typically 20 to 30% too narrow, by our tests."], "caution": "Some of these results are doubtful; see the notes after them.", "values": {"sites": {"Ba": {"Vzz_1e21_V_per_m2": 10.5, "asymmetry": 0.95, "isotope": "137Ba", "quadrupole_coupling_size_MHz": 59.9, "highest_NQR_line_MHz": 34.1}, "Cd": {"Vzz_1e21_V_per_m2": 10.6, "asymmetry": 0.29}, "As1": {"Vzz_1e21_V_per_m2": 14.3, "asymmetry": 0.38, "Vzz_axis": "towards a neighbouring O", "isotope": "75As", "quadrupole_coupling_size_MHz": 108, "highest_NQR_line_MHz": 55.2}, "As2": {"Vzz_1e21_V_per_m2": 13.6, "asymmetry": 0.15, "Vzz_axis": "towards a neighbouring O", "isotope": "75As", "quadrupole_coupling_size_MHz": 102, "highest_NQR_line_MHz": 51.2}, "O1": {"Vzz_1e21_V_per_m2": 12.7, "asymmetry": 0.22, "isotope": "17O", "quadrupole_coupling_size_MHz": 7.86, "highest_NQR_line_MHz": 2.34}, "O2": {"Vzz_1e21_V_per_m2": 12.6, "asymmetry": 0.24, "isotope": "17O", "quadrupole_coupling_size_MHz": 7.8, "highest_NQR_line_MHz": 2.31}, "O3": {"Vzz_1e21_V_per_m2": 14.0, "asymmetry": 0.26, "isotope": "17O", "quadrupole_coupling_size_MHz": 8.66, "highest_NQR_line_MHz": 2.56}, "O4": {"Vzz_1e21_V_per_m2": 13.7, "asymmetry": 0.71, "isotope": "17O", "quadrupole_coupling_size_MHz": 8.47, "highest_NQR_line_MHz": 2.35}, "O5": {"Vzz_1e21_V_per_m2": 12.7, "asymmetry": 0.05, "isotope": "17O", "quadrupole_coupling_size_MHz": 7.84, "highest_NQR_line_MHz": 2.35}, "O6": {"Vzz_1e21_V_per_m2": 13.0, "asymmetry": 0.3, "isotope": "17O", "quadrupole_coupling_size_MHz": 8.04, "highest_NQR_line_MHz": 2.37}, "O7": {"Vzz_1e21_V_per_m2": 13.5, "asymmetry": 0.42, "isotope": "17O", "quadrupole_coupling_size_MHz": 8.34, "highest_NQR_line_MHz": 2.42}}}, "structure": {"cell": {"a": 5.832, "b": 7.311, "c": 7.751, "alpha": 100.27, "beta": 90.7, "gamma": 97.48}, "sites": [["Ba", "2i", 0.1994, 0.2748, 0.4309], ["Cd", "2i", 0.1862, 0.1647, 0.8979], ["As", "2i", 0.2898, 0.6691, 0.8994], ["As", "2i", 0.3152, 0.777, 0.3144], ["O", "2i", 0.0922, 0.819, 0.891], ["O", "2i", 0.0955, 0.9048, 0.3174], ["O", "2i", 0.2146, 0.4569, 0.7796], ["O", "2i", 0.2841, 0.6161, 0.1138], ["O", "2i", 0.2877, 0.6459, 0.4697], ["O", "2i", 0.4223, 0.098, 0.6757], ["O", "2i", 0.4416, 0.2284, 0.1249]], "relaxed_in": "r²SCAN", "starting_structure": "a calculated one from the Materials Project"}, "ground_state": {"method": "r²SCAN", "program": "dft", "energy_above_hull_meV_per_atom": 0, "magnetic_order": "none"}, "notes_on_the_results": {"notes": ["By Löwdin's projections, As1's p orbital along the axis of Vzz holds 0.66 electrons, and the two across it 0.67 each on average; As2's p orbital along the axis of Vzz holds 0.66 electrons, and the two across it 0.67 each on average. These counts move charge from anions to cations, so they compare only between sites with like neighbours, and to about 0.03 electron. In our tests an imbalance of under 0.2 electron followed the gradient poorly.", "Where the asymmetry is near 1, Vzz's sign and axis say little."]}, "run_times": {"this_property": ["r²SCAN single point with electric field gradients (22 atoms, 140 k-points): 16 s on 16 vCPUs (AMD EPYC).", "r²SCAN single point (22 atoms, 140 k-points): 27 s on 16 vCPUs (AMD EPYC).", "Together these used 11 vCPU-minutes."]}}